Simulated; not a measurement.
{"property": "hyperfine couplings of a paramagnetic defect, as ESR and ENDOR would see them", "host": "wurtzite GaN", "formula": "GaN", "defect": "an interstitial F next to an interstitial F", "symbol": "F_i–F_i", "charge": -1, "spin_S": "1/2", "method": "Every coupling is calculated by DFT, and not measured, in the plane-wave PAW program VASP 6.6.1 (a patched build), with the tensors as in Szász, Hornos, Marsman and Gali (Phys. Rev. B 88, 075202). Each is under its method's name: the screened hybrid HSE06; DD-PBE0, an unscreened hybrid with a share of 1/ε∞ = 0.184 of exact exchange (with ε∞ from r²SCAN in our DFT code); the meta-GGA r²SCAN; or the GGA PBEsol. With less exact exchange a trapped carrier tends to spread further. The cell has 156 sites, on r²SCAN's lattice from our DFT code, with the Γ point alone, a cutoff of 405 eV and the PAW files F, Ga_d_GW and N. The starting structure and the spin came from an earlier search over sites, shapes and spins, in r²SCAN and HSE06 in our DFT code. HSE06 relaxed it at that spin, aiming at forces under 0.05 eV/Å. Each method was then made self-consistent at that one structure and spin, from HSE06's orbitals. To show the one k-point's error, which is probably smaller in the hybrids, PBEsol was also run on a 2×2×2 Monkhorst–Pack mesh. The contact term includes VASP's perturbative term for the core's polarisation at F and N, which VASP finds with a GGA's potential in every method. It leaves out the frozen core's polarisation at Ga. The calculation is scalar-relativistic, with no spin–orbit coupling, and so has no g shift and no orbital term. It has no vibrations either. Nuclear spins, moments and abundances are from EasySpin's table, after Stone (IAEA INDC(NDS)-0658 and 0650).", "lab_check": "For nuclei other than transition-metal guests' own, the method passed its check against 73 measured couplings of 45 centres: HSE06's median error in a coupling's size was 7%, with 65 within 30%. DD-PBE0's was 7%, r²SCAN's 10% and PBEsol's 19%. HSE06's median error in 16 measured quadrupole couplings' sizes was 8%, and 58 of 71 centres had the point group of their source's model. Signs weren't checked, and many of the measured values were read from abstracts or from others' tables. Another 8 measured centres have no finished calculation.", "known_error": "In tests in HSE06 on a few centres, the largest coupling of the atom with the most spin changed by up to 7% in a cell twice as large (5 centres, in SiC, AlN, Si₃N₄ and HfO₂), by up to 3% with a higher cutoff and finer grids (9 centres), and by under 1% when relaxed further (10). In the first two of those tests, weaker couplings changed by up to 11% and 6%. All of those were at the Γ point. For five more centres in smaller cells of InGaZnO₄, In₂O₃ and ZnO, three of them at a mean-value point, the higher cutoff and finer grids changed none by over 4%. In narrower gaps the spin reaches further, and the errors are larger: for Se⁺ in Si, in PBEsol, 512 sites on a mesh changed the nearest Si's coupling by about 20%, and a weaker one by over a factor of two. Each PAW file was tested on a few small radicals or free ions, against all-electron X2C in PySCF in the same functional, with the coupling's operator by our own code. Each isotope below has VASP's error in a for the worst test with s-like spin, and for the worst with pure p or d spin, whose a comes from polarisation alone, where there was such a test. Those errors are percentages of the all-electron HSE06 value, and a positive one lies on the side away from zero. With p or d spin, much of r²SCAN's and PBEsol's difference from HSE06 in a is this error in the core's treatment, so b and the atoms' spins compare the functionals more fairly. The field gradients weren't tested in that way. Quadrupole couplings of B, Zn, Ga, Ge and In may be somewhat off. Searching 61 defects again, with three times the random moves, found a lower state at 7 of their 183 stable charges (4%).", "definitions": "Couplings are for H = S·A·I, with the state's whole spin S, and include the sign of the isotope's magnetic moment. The isotropic part a is the contact term. The axial part b is half of the dipolar principal value of largest size, so an axial tensor has a + 2b along its axis and a − b across it. At g = 2, 28.0 MHz splits a line by 1 mT. Vzz is the electric field gradient's principal value of largest size, and η is |Vxx − Vyy|/|Vzz|. In the methods other than HSE06, b and Vzz are from the principal values whose axes lie nearest to HSE06's. An atom's spin is the net spin, in electrons, of all the space that is nearer to it than to any other atom, so a vacancy's is shared among its neighbours. The parts by angular momentum are those within its PAW sphere, which misses much of a diffuse orbital and can take in some of a neighbour's. Places are in Å from the defect's middle. They and the axes are in the Cartesian frame of the primitive cell below. A small v is a vacancy.", "structure_in_HSE06": {"in_words": "One F lies between the sites, with 5 Ga at 1.92 to 2.45 Å, 4 N at 2.28 to 2.43 Å and 1 F at 2.42 Å. One F lies between the sites, with 5 Ga at 1.92 to 2.46 Å, 4 N at 2.28 to 2.43 Å and 1 F at 2.42 Å. Those two atoms are 2.42 Å apart. Of the host's other atoms, these have drawn apart: Ga–N from 1.95 to 3.15 Å.", "atoms_as_element_x_y_z_spin": ["F -0.61 1.05 0.00 0.04", "F 0.61 -1.05 0.00 0.04", "Ga 0.53 0.30 -1.35 0.00", "Ga 2.14 -2.36 -0.90 0.00", "Ga -0.97 3.04 -0.90 0.00", "Ga -2.56 0.33 -0.92 0.00", "Ga -1.00 -2.38 -0.92 0.00", "N 0.64 0.37 1.79 0.81", "N 2.25 -0.56 -1.71 0.00", "N 2.24 -2.47 1.09 0.00", "N -1.02 3.18 1.08 0.00", "N 0.64 2.23 -1.71 0.00", "N -1.07 -2.44 1.07 0.00", "N -2.66 0.30 1.07 0.00", "Ga 2.24 -0.66 1.77 -0.01", "Ga 0.55 2.27 1.77 -0.01", "Ga -1.06 -0.60 1.76 -0.01", "N -1.12 -0.65 -1.79 0.00"]}, "spin_on_all_atoms_by_element": {"HSE06": {"F": 0.07, "Ga": -0.01, "N": 0.94}, "DD-PBE0": {"F": 0.07, "Ga": -0.01, "N": 0.93}, "r²SCAN": {"F": 0.07, "Ga": -0.01, "N": 0.94}, "PBEsol": {"F": 0.09, "Ga": 0.01, "N": 0.91}, "PBEsol on the mesh": {"F": 0.09, "Ga": 0.01, "N": 0.9}}, "isotopes": {"¹⁹F": {"I": "1/2", "γ/2π_MHz/T": 40.078, "natural_abundance_percent": 100.0, "tests_on_radicals": {"with s-like spin": {"all_electron_a_in_HSE06_MHz": 999, "VASP's_error_percent": {"HSE06": -1, "r²SCAN": 7, "PBEsol": 0}}, "with pure p spin": {"all_electron_a_in_HSE06_MHz": 153, "VASP's_error_percent": {"HSE06": 32, "r²SCAN": 205, "PBEsol": 59}}, "VASP's_error_in_b_in_HSE06_percent": 1}}, "¹⁴N": {"I": "1", "γ/2π_MHz/T": 3.078, "Q_barn": 0.02044, "natural_abundance_percent": 99.632, "tests_on_radicals": {"with s-like spin": {"all_electron_a_in_HSE06_MHz": 127, "VASP's_error_percent": {"HSE06": 2, "r²SCAN": 13, "PBEsol": 5}}, "with pure p spin": {"all_electron_a_in_HSE06_MHz": 26.2, "VASP's_error_percent": {"HSE06": 6, "r²SCAN": 67, "PBEsol": 22}}, "VASP's_error_in_b_in_HSE06_percent": 3}}, "⁶⁹Ga": {"I": "3/2", "γ/2π_MHz/T": 10.248, "Q_barn": 0.171, "natural_abundance_percent": 60.108, "tests_on_radicals": {"with s-like spin": {"all_electron_a_in_HSE06_MHz": 1783, "VASP's_error_percent": {"HSE06": -1, "r²SCAN": -3, "PBEsol": 0}}, "with pure p spin": {"all_electron_a_in_HSE06_MHz": -310, "VASP's_error_percent": {"HSE06": 22, "r²SCAN": 31, "PBEsol": 5}}, "VASP's_error_in_b_in_HSE06_percent": -2}}}, "about_the_shells": "No symmetry was imposed on the runs. The approximate point group has those of the crystal's operations that keep the nearby atoms within 0.07 Å (0.2 Å in a flexible network, if its bonds match), and the main spins and their couplings within 15%, in HSE06 or on a mesh if one was run. Spins and tensors are averaged over it, since the supercell and its k-point often have less symmetry than the defect. Where they split like nuclei by more than that, the group found is too low. A shell is the nuclei of one element that lie about as far from the defect's middle and whose principal values match within about 5% of the largest, by symmetry or by chance. Its values are their mean, and its place, neighbours and axis are those of one of them. Only the defect's own atoms, those with the most spin and the most strongly coupled are given, and none that lies nearly as close to the defect's image in the next cell. The values are for one frozen structure, whose spin can be gathered on fewer atoms than ESR finds. A real centre that hops or tunnels between like distortions shows their average, and one on another of the host's sites may differ.", "approximate_point_group": "Cs", "shells": [{"nucleus": "¹⁹F", "count": 2, "role": "the defect's own", "place_Å": "-0.61 1.05 0.00", "from_the_nearest_atom_with_the_most_spin_Å": 2.28, "neighbours": "1 Ga at 1.92 Å", "spin_on_each_atom": {"HSE06": 0.035, "DD-PBE0": 0.037, "r²SCAN": 0.037, "PBEsol": 0.044, "PBEsol on the mesh": 0.044}, "spin_in_its_sphere_in_HSE06": {"s": 0.002, "p": 0.029}, "isotropic_a_MHz": {"HSE06": 144, "DD-PBE0": 137, "r²SCAN": 148, "PBEsol": 112, "PBEsol on the mesh": 112}, "core's_part_of_a_in_HSE06_MHz": -44.6, "axial_b_MHz": {"HSE06": 70.1, "DD-PBE0": 72.7, "r²SCAN": 74.7, "PBEsol": 82.9, "PBEsol on the mesh": 82.6}, "principal_values_in_HSE06_MHz": [284, 74.1, 73.7], "axis_of_b_in_HSE06": "0.61 -0.31 0.73"}, {"nucleus": "¹⁴N", "count": 1, "role": "the one with the most spin in HSE06", "place_Å": "0.64 0.37 1.79", "neighbours": "3 Ga at 1.90 to 1.96 Å", "spin_on_each_atom": {"HSE06": 0.808, "DD-PBE0": 0.792, "r²SCAN": 0.793, "PBEsol": 0.719, "PBEsol on the mesh": 0.721}, "spin_in_its_sphere_in_HSE06": {"s": 0.022, "p": 0.552}, "isotropic_a_MHz": {"HSE06": 32.3, "DD-PBE0": 29.5, "r²SCAN": 58.6, "PBEsol": 24.5, "PBEsol on the mesh": 24.4}, "core's_part_of_a_in_HSE06_MHz": -40.8, "axial_b_MHz": {"HSE06": 39.8, "DD-PBE0": 39.3, "r²SCAN": 39.7, "PBEsol": 35.4, "PBEsol on the mesh": 35.5}, "principal_values_in_HSE06_MHz": [112, -7.68, -7.45], "axis_of_b_in_HSE06": "0.11 0.07 0.99", "quadrupole_coupling_eQVzz/h_MHz": {"HSE06": 3.98, "DD-PBE0": 3.88, "r²SCAN": 3.78, "PBEsol": 3.29, "PBEsol on the mesh": 3.3}, "η_in_HSE06": 0.09}, {"nucleus": "⁶⁹Ga", "count": 2, "place_Å": "2.24 -0.66 1.77", "from_the_nearest_atom_with_the_most_spin_Å": 1.9, "neighbours": "4 N at 1.90 to 1.97 Å", "spin_on_each_atom": {"HSE06": -0.008, "DD-PBE0": -0.007, "r²SCAN": -0.009, "PBEsol": -0.005, "PBEsol on the mesh": -0.005}, "spin_in_its_sphere_in_HSE06": {"s": -0.005, "p": -0.012, "d": 0.005}, "isotropic_a_MHz": {"HSE06": -90.1, "DD-PBE0": -85.1, "r²SCAN": -90.8, "PBEsol": -78.9, "PBEsol on the mesh": -77.5}, "axial_b_MHz": {"HSE06": -1.86, "DD-PBE0": -1.67, "r²SCAN": -2.37, "PBEsol": -1.45, "PBEsol on the mesh": -1.44}, "principal_values_in_HSE06_MHz": [-93.9, -88.8, -87.7], "axis_of_b_in_HSE06": "0.90 -0.40 0.15", "quadrupole_coupling_eQVzz/h_MHz": {"HSE06": 21.0, "DD-PBE0": 20.8, "r²SCAN": 20.6, "PBEsol": 19.6, "PBEsol on the mesh": 19.7}, "η_in_HSE06": 0.98}, {"nucleus": "⁶⁹Ga", "count": 1, "place_Å": "0.58 0.33 4.25", "from_the_nearest_atom_with_the_most_spin_Å": 2.46, "neighbours": "4 N at 1.96 to 1.97 Å", "spin_on_each_atom": {"HSE06": 0.002, "DD-PBE0": 0.003, "r²SCAN": 0.001, "PBEsol": 0.006, "PBEsol on the mesh": 0.006}, "spin_in_its_sphere_in_HSE06": {"s": -0.005, "p": -0.007, "d": 0.009}, "isotropic_a_MHz": {"HSE06": -85.0, "DD-PBE0": -79.0, "r²SCAN": -88.7, "PBEsol": -49.8, "PBEsol on the mesh": -50.2}, "axial_b_MHz": {"HSE06": 2.49, "DD-PBE0": 2.51, "r²SCAN": 2.25, "PBEsol": 2.88, "PBEsol on the mesh": 2.9}, "principal_values_in_HSE06_MHz": [-87.5, -87.5, -80.0], "axis_of_b_in_HSE06": "0.13 0.07 0.99", "quadrupole_coupling_eQVzz/h_MHz": {"HSE06": 5.73, "DD-PBE0": 5.48, "r²SCAN": 5.6, "PBEsol": 4.46, "PBEsol on the mesh": 4.59}, "η_in_HSE06": 0.5}, {"nucleus": "⁶⁹Ga", "count": 1, "place_Å": "-1.06 -0.60 1.76", "from_the_nearest_atom_with_the_most_spin_Å": 1.96, "neighbours": "4 N at 1.96 to 1.97 Å", "spin_on_each_atom": {"HSE06": -0.005, "DD-PBE0": -0.005, "r²SCAN": -0.006, "PBEsol": -0.004, "PBEsol on the mesh": -0.004}, "spin_in_its_sphere_in_HSE06": {"s": -0.003, "p": -0.007, "d": 0.003}, "isotropic_a_MHz": {"HSE06": -53.7, "DD-PBE0": -49.2, "r²SCAN": -53.3, "PBEsol": -43.9, "PBEsol on the mesh": -43.0}, "axial_b_MHz": {"HSE06": 0.87, "DD-PBE0": 0.8, "r²SCAN": 0.93, "PBEsol": 0.6, "PBEsol on the mesh": 0.59}, "principal_values_in_HSE06_MHz": [-55.3, -53.7, -51.9], "quadrupole_coupling_eQVzz/h_MHz": {"HSE06": 20.5, "DD-PBE0": 20.1, "r²SCAN": 20.0, "PBEsol": 18.5, "PBEsol on the mesh": 18.5}, "η_in_HSE06": 0.83}, {"nucleus": "¹⁴N", "count": 2, "place_Å": "2.22 -0.61 3.73", "from_the_nearest_atom_with_the_most_spin_Å": 2.69, "neighbours": "4 Ga at 1.92 to 1.97 Å", "spin_on_each_atom": {"HSE06": 0.048, "DD-PBE0": 0.05, "r²SCAN": 0.051, "PBEsol": 0.059, "PBEsol on the mesh": 0.058}, "spin_in_its_sphere_in_HSE06": {"s": 0.004, "p": 0.035}, "isotropic_a_MHz": {"HSE06": 9.53, "DD-PBE0": 9.27, "r²SCAN": 10.4, "PBEsol": 8.68, "PBEsol on the mesh": 8.63}, "core's_part_of_a_in_HSE06_MHz": -2.5, "axial_b_MHz": {"HSE06": 2.79, "DD-PBE0": 2.88, "r²SCAN": 2.99, "PBEsol": 3.22, "PBEsol on the mesh": 3.15}, "principal_values_in_HSE06_MHz": [15.1, 6.76, 6.73], "axis_of_b_in_HSE06": "0.66 -0.42 0.63", "quadrupole_coupling_eQVzz/h_MHz": {"HSE06": -0.58, "DD-PBE0": -0.56, "r²SCAN": -0.57, "PBEsol": -0.46, "PBEsol on the mesh": -0.48}, "η_in_HSE06": 0.38}, {"nucleus": "⁶⁹Ga", "count": 2, "place_Å": "2.18 3.11 4.30", "from_the_nearest_atom_with_the_most_spin_Å": 4.02, "neighbours": "4 N at 1.92 to 1.95 Å", "spin_on_each_atom": {"HSE06": 0.001, "DD-PBE0": 0.002, "r²SCAN": 0.001, "PBEsol": 0.002, "PBEsol on the mesh": 0.002}, "spin_in_its_sphere_in_HSE06": {"p": 0.001, "d": 0.001}, "isotropic_a_MHz": {"HSE06": -3.39, "DD-PBE0": -3.09, "r²SCAN": -4.2, "PBEsol": -2.63, "PBEsol on the mesh": -1.7}, "axial_b_MHz": {"HSE06": 0.96, "DD-PBE0": 1.05, "r²SCAN": 1.09, "PBEsol": 1.39, "PBEsol on the mesh": 1.38}, "principal_values_in_HSE06_MHz": [-4.61, -4.1, -1.46], "axis_of_b_in_HSE06": "0.97 0.19 0.13", "quadrupole_coupling_eQVzz/h_MHz": {"HSE06": -4.71, "DD-PBE0": -4.64, "r²SCAN": -4.58, "PBEsol": -4.36, "PBEsol on the mesh": -4.43}, "η_in_HSE06": 0.55}, {"nucleus": "¹⁴N", "count": 1, "place_Å": "-1.06 -0.61 3.73", "from_the_nearest_atom_with_the_most_spin_Å": 2.76, "neighbours": "4 Ga at 1.92 to 1.97 Å", "spin_on_each_atom": {"HSE06": 0.016, "DD-PBE0": 0.017, "r²SCAN": 0.016, "PBEsol": 0.019, "PBEsol on the mesh": 0.019}, "spin_in_its_sphere_in_HSE06": {"s": 0.001, "p": 0.012}, "isotropic_a_MHz": {"HSE06": 2.07, "DD-PBE0": 1.95, "r²SCAN": 2.11, "PBEsol": 1.57, "PBEsol on the mesh": 1.58}, "core's_part_of_a_in_HSE06_MHz": -0.88, "axial_b_MHz": {"HSE06": 1.19, "DD-PBE0": 1.21, "r²SCAN": 1.24, "PBEsol": 1.24, "PBEsol on the mesh": 1.27}, "principal_values_in_HSE06_MHz": [4.46, 0.96, 0.79], "axis_of_b_in_HSE06": "0.77 0.45 -0.45", "quadrupole_coupling_eQVzz/h_MHz": {"HSE06": -0.63, "DD-PBE0": -0.63, "r²SCAN": -0.65, "PBEsol": -0.6, "PBEsol on the mesh": -0.6}, "η_in_HSE06": 0.21}], "agreement_between_methods": {"about": "Each is against HSE06. The overlap is 1 − Σ|s − s′|/Σ(|s| + |s′|) over all atoms, and is 1 where their spins are the same. The counts and the mean are over the shells above that have a principal value of 5 MHz or more in HSE06, and the mean is of the changes' sizes, in the principal value whose axis lies nearest to that of HSE06's largest.", "DD-PBE0": {"overlap_of_the_atoms'_spins": 0.98, "shells_with_the_same_sign_of_a": "6 of 6", "same_strongest_shell": true, "mean_change_in_the_largest_principal_value_percent": 4}, "r²SCAN": {"overlap_of_the_atoms'_spins": 0.98, "shells_with_the_same_sign_of_a": "6 of 6", "same_strongest_shell": true, "mean_change_in_the_largest_principal_value_percent": 7}, "PBEsol": {"overlap_of_the_atoms'_spins": 0.91, "shells_with_the_same_sign_of_a": "6 of 6", "same_strongest_shell": true, "mean_change_in_the_largest_principal_value_percent": 15}}, "host_crystal": {"space_group": "P6_3mc", "primitive_cell_Å": ["3.1839 0.0000 0.0000", "-1.5920 2.7574 0.0000", "0.0000 0.0000 5.1846"], "supercell_matrix": [[3, -1, 1], [-2, -3, 2], [1, -2, -2]], "nearest_image_Å": 12.6}, "run_times": ["a rough start in PBEsol or PBEsol+U, an HSE06 relaxation, and the couplings in HSE06 and then in the three other methods, and in PBEsol on a mesh, in VASP (158 atoms): 10,392 s on 32 vCPUs (AMD EPYC)."]}